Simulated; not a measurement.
{"title": "Ordered monolayers of R–COOH (R = butyl) on bare monoclinic WO₃(001)", "method": "Plane-wave PAW DFT in VASP 6.6.1, at 0 K with no vibrations. rev-vdW-DF2 relaxed the structures, and r²SCAN+rVV10, optB88-vdW and BEEF-vdW are single points on those. The three vdW-DFs use VASP's recommended PAW datasets at 500 eV, and r²SCAN+rVV10 harder ones at 600 eV. The single points have real-space projectors, a dipole correction and on a metal a finer mesh of k-points than the relaxations. Smearing is Gaussian, of 0.15 eV on a metal and otherwise 0.03, and energies are extrapolated to none. At each density, rigid molecules with extended chains were packed from random starts, the learned potential PET-MAD-S with D3 relaxed and varied the best of those, and DFT relaxed the lowest few. The free molecule is the lowest of up to four conformers, with its chain extended. A second search on the potential began from the lowest arrangements of the heads and their protons that it had found with ethyl tails.", "known_errors": "This kind of calculation missed our marks against measured monolayers, each of which was compared at its measured density, or else at the one with the lowest energy per molecule. For 33 layers the change of work function was off by 0.5 to 0.6 eV (69 to 87%, by the functional), mostly too negative, which is about as poor as guessing one value. Only 8 of those were measured from a clean face, and there rev-vdW-DF2 was off by 0.4 eV (56%). The tilts of 22 were off by 23° (109%), mostly too large. The thicknesses of 13 were off by 18%, and the densities of 18 by 19%, both mostly too small. The energies are unchecked. A second, harder search of 55 random layers found a packing over 0.1 eV lower for 3 of them, by up to 0.3 eV (16%). It moved their changes of work function, which depend strongly on the packing, by about 0.14 eV (12%) on average, and by up to 1.6 eV. Finer k-points moved 16 layers' energies by at most 0.02 eV (0.3% on average). The layer is a perfect crystal with at most three molecules in its cell, on a flat face. So small a cell can space the heads unevenly, which overstates a layer's crowding. A real layer has disordered chains, domains and pinholes, and may rebuild the face, as thiolates do on Cu, Ag and Au by binding adatoms. The search started from the stated form of the head, with acidic protons free to move, so another form may be lower. No barrier to forming the layer, or to its falling apart, was calculated. The energies leave out the entropy that a gas loses on binding, and any solvent, so they don't by themselves say which density forms. ", "face": {"name": "bare monoclinic WO₃(001)", "made": "The slab was cut from the bulk crystal, with 4 layers of octahedra, of which the lowest 2 are held. Half of the outer W keep their upright O. Its back is bare and relaxed. It keeps the lattice constants of r²SCAN+rVV10, and was relaxed again in each layer's own cell.", "caveat": "The crystal's relaxed lattice is up to 2.5% from the measured one (Acta Cryst. B 25, 1420), and the slab's W planes lie 3 to 4% further apart than in that relaxed crystal."}, "molecule": {"formula": "C₅H₁₀O₂", "smiles": "OC(=O)CCCC", "R": "butyl"}, "equation": "R–COOH → RCOO* + H*", "notation": "* marks what is on the face, and a negative energy is downhill from the clean face and the gas. The H* is on one of the face's anions. A tilt is from the face's normal, and the thickness runs from the clean face's highest atom to each molecule's highest, both other than H, and is averaged over the cell's molecules. The change of work function is that of the vacuum level over the face, against that under the slab. It leaves out band bending.", "layers": [{"molecules_per_nm²": 3.69, "area_per_molecule_Å²": 27.1, "molecules_in_the_cell": 2, "k_points": "2×2", "energy_of_the_equation_per_molecule_eV": {"rev-vdW-DF2": -1.5, "r²SCAN+rVV10": -1.59, "optB88-vdW": -1.75, "BEEF-vdW": -1.06}, "energy_per_area_in_rev-vdW-DF2_eV_per_nm²": -5.5, "change_of_work_function_eV": {"rev-vdW-DF2": -1.9, "r²SCAN+rVV10": -1.94, "optB88-vdW": -1.91, "BEEF-vdW": -1.89}, "tilt_of_each_tail_degrees": [40, 43], "thickness_Å": 4.4, "gauche_bonds_within_the_cell's_tails": 0, "each_molecule's_bonds_to_the_face_Å": ["O–W 2.24", "O–W 2.27"], "packings_relaxed_with_the_potential": 440, "DFT's_other_packings_above_it_eV_per_molecule": [0.04, 0.23], "doubts": ["Some of these results are doubtful; see the notes after them."], "notes_on_the_results": {"doubts": ["Protons moved as it relaxed. In each cell the molecules have given none to the face, where by the equation they give 2. The values are of the relaxed structure."]}}, {"molecules_per_nm²": 1.84, "area_per_molecule_Å²": 54.2, "molecules_in_the_cell": 1, "k_points": "2×2", "energy_of_the_equation_per_molecule_eV": {"rev-vdW-DF2": -1.56, "r²SCAN+rVV10": -1.67, "optB88-vdW": -1.8, "BEEF-vdW": -1.12}, "energy_per_area_in_rev-vdW-DF2_eV_per_nm²": -2.9, "change_of_work_function_eV": {"rev-vdW-DF2": -1.41, "r²SCAN+rVV10": -1.44, "optB88-vdW": -1.42, "BEEF-vdW": -1.4}, "tilt_of_each_tail_degrees": [86], "thickness_Å": 2.3, "gauche_bonds_within_the_cell's_tails": 0, "each_molecule's_bonds_to_the_face_Å": ["O–W 2.20"], "packings_relaxed_with_the_potential": 231, "DFT's_other_packings_above_it_eV_per_molecule": [0.03, 0.03], "doubts": ["Some of these results are doubtful; see the notes after them."], "notes_on_the_results": {"doubts": ["Protons moved as it relaxed. In each cell the molecules have given none to the face, where by the equation they give 1. The values are of the relaxed structure."]}}], "between_the_densities": {"molecules_per_nm²_with_the_lowest_energy_per_molecule": {"rev-vdW-DF2": 1.84, "r²SCAN+rVV10": 1.84, "optB88-vdW": 1.84, "BEEF-vdW": 1.84}, "one_density_is_within_0.05_eV_of_the_lowest_in_every_method": true, "energy_of_each_added_molecule_eV": {"from 1.84 to 3.69 per nm²": {"rev-vdW-DF2": -1.4, "r²SCAN+rVV10": -1.5, "optB88-vdW": -1.7, "BEEF-vdW": -1.0}}, "note": "An added molecule's energy is a small difference between two layers, which magnifies their errors several times."}, "structure_of_one_layer": {"molecules_per_nm²": 3.69, "cell_Å": [[5.187, 5.208, 0.0], [-5.229, 5.208, 0.0], [0.0, 0.0, 42.0]], "atoms_Å": ["O -0.80 6.32 1.00 held", "O -1.10 1.44 1.01 held", "O 2.88 4.85 2.70 held", "O -2.56 7.49 2.78 held", "O -4.86 5.13 2.78 held", "W 4.05 6.33 2.66 held", "W -1.08 6.26 2.66 held", "O -2.29 4.81 2.75 held", "O 0.05 7.77 3.19 held", "W -3.74 3.76 3.41 held", "W 1.56 3.66 3.41 held", "O 0.37 5.11 3.17 held", "O 2.63 7.51 3.17 held", "O 0.11 2.53 3.24 held", "O 4.07 5.95 4.96 held", "O -1.42 6.23 4.98 held", "O 1.92 3.69 5.10 held", "O -3.69 4.07 5.10 held", "O 0.40 7.39 6.67 held", "O -2.21 2.54 6.73 held", "O 0.05 4.71 6.72 held", "W -1.01 6.20 6.66 held", "W -1.07 1.10 6.66 held", "O 0.46 2.13 6.73 held", "O 2.63 5.15 7.22 held", "W 1.60 3.62 7.29 held", "W -3.71 3.69 7.29 held", "O -0.02 9.96 7.22 held", "O -2.19 7.70 7.23 held", "O -2.53 5.11 7.28 held", "O -0.68 6.24 8.86 held", "O -0.98 1.37 8.87 held", "O 1.51 8.46 9.00", "O 1.22 3.56 9.02", "O 3.15 4.64 10.57", "O -2.53 7.24 10.72", "O -4.62 5.14 10.66", "W 4.23 6.17 10.60", "W -0.99 6.16 10.60", "O -2.02 4.60 10.64", "O 0.03 7.75 11.13", "W 1.60 8.77 11.17", "W 1.61 3.57 11.17", "O 0.59 5.16 11.04", "O 2.68 7.23 11.12", "O 0.09 2.50 11.20", "O 4.25 5.80 12.79", "O -1.18 6.01 12.79", "O 1.95 3.65 12.90", "O -3.52 3.90 12.90", "O 0.66 7.17 14.54", "O -1.93 2.49 14.55", "O 0.16 4.54 14.79", "W -0.88 6.13 14.53", "W 4.32 6.15 14.52", "O 0.70 1.95 14.59", "O 2.76 5.11 15.07", "W 1.75 3.53 15.11", "W 1.70 8.75 15.09", "O 0.12 9.77 15.03", "O -1.92 7.69 14.84", "O -2.42 5.09 15.10", "O 1.75 8.36 16.80", "O 1.65 3.28 16.85", "O 2.72 6.48 18.27", "C 3.77 5.93 17.70", "O 4.35 6.48 16.74", "C 4.23 4.65 18.32", "C 5.10 4.88 19.57", "C 5.55 3.55 20.18", "C 6.46 3.72 21.39", "H 4.80 4.08 17.57", "H 3.33 4.07 18.60", "H 5.98 5.48 19.29", "H 4.53 5.46 20.32", "H 4.65 2.96 20.46", "H 6.06 2.96 19.40", "H 6.79 2.75 21.78", "H 7.36 4.30 21.12", "H 5.95 4.26 22.20", "O 2.69 1.21 18.10", "C 3.80 0.61 17.69", "O 4.53 1.07 16.78", "C 4.15 -0.64 18.44", "C 5.17 -0.37 19.56", "C 5.60 -1.67 20.24", "C 6.63 -1.45 21.34", "H 4.58 -1.35 17.72", "H 3.23 -1.07 18.87", "H 6.06 0.13 19.13", "H 4.74 0.32 20.31", "H 4.71 -2.18 20.66", "H 6.01 -2.35 19.47", "H 6.95 -2.40 21.79", "H 7.53 -0.95 20.94", "H 6.23 -0.81 22.14", "H 2.42 2.03 17.55", "H 2.38 7.28 17.70"]}, "run_times": ["rev-vdW-DF2 relaxation of a molecule in VASP, with the learned potential PET-MAD-S choosing the steps, 2 runs (17 atoms): 191 to 204 s each on 32 vCPUs (AMD EPYC).", "single points of a molecule in VASP, in rev-vdW-DF2, optB88-vdW, BEEF-vdW (17 atoms): 233 s on 32 vCPUs (AMD EPYC).", "single points of a molecule in VASP, in r²SCAN+rVV10 (17 atoms): 247 s on 32 vCPUs (Intel Xeon).", "search over packings with the learned potential PET-MAD-S and D3, 6 runs (86 to 98 atoms): 781 to 1,752 s each on 32 vCPUs (AMD EPYC, Intel Xeon).", "rev-vdW-DF2 relaxation in VASP, with the learned potential PET-MAD-S choosing the steps, 9 runs (64 to 98 atoms): 776 to 7,263 s each on 32 vCPUs (AMD EPYC, Intel Xeon).", "single points in VASP, in rev-vdW-DF2, optB88-vdW, BEEF-vdW, 3 runs (64 to 98 atoms): 479 to 624 s each on 32 vCPUs (AMD EPYC, Intel Xeon).", "single points in VASP, in r²SCAN+rVV10, 3 runs (64 to 98 atoms): 677 to 847 s each on 32 vCPUs (AMD EPYC, Intel Xeon).", "single points in VASP, in rev-vdW-DF2, with spin, 2 runs (81 to 98 atoms): 332 to 387 s each on 32 vCPUs (AMD EPYC).", "search over packings with the learned potential PET-MAD-S and D3, 6 runs (75 to 81 atoms): 401 to 745 s each on 16 vCPUs (AMD EPYC, Intel Xeon)."]}